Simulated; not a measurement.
{"formula": "HfZrO4", "space_group": "P2_1", "property": "a dopant's or impurity's charge states, levels and formation energy", "of": {"defect": "Gd on Zr's site"}, "series": ["Guests on Zr's site in HfZrO4 (P2_1)", "Gd on Zr's site in different crystals"], "results": {"r²SCAN": {"method": {"name": "r²SCAN supercell at one k-point, searched from several starting structures in PBEsol, corrected for its size, and set against HSE06's band edges, with the energies of the states that are stable or nearly so from a larger supercell of 192 atoms, with the 4f electrons of Gd held in the core, as many as Gd³⁺ has", "program": "VASP 6.6.1 for the supercells and the alignment of the band edges, and our DFT code for the host's permittivities, gap in HSE06 and competing phases, with our own scripts for the search, the relaxations and the size correction", "known_error": "As it's run here, 23 levels of single acceptors were 0.20 eV from measured ones on average, or 48% of their mean depth, and mostly too deep. It gave no value for 1 more, which may be the harder ones. The tests of the method as it's run here weren't blind: the calculation, and our rules for which values count, were refined after results on those cases had been seen, though nothing was fitted to them. With earlier builds and no larger supercell, a blind test missed our pass mark on 15 acceptors, whose depths were 0.20 eV from measured ones on average (75% of the mean depth), and mostly too large. Any level at which the 4f shell of Gd gains or loses an electron is missing, and so is any charge that needs one. Localised holes have come out as much as 0.8 eV too deep, which for Zn in Ga₂O₃ was 108% of the measured depth. Formation energies were checked only for 8 interstitial 3d metals in Si, and were 0.43 eV (16%) from measured ones on average, and mostly too low.", "formation_energies": "They are VASP's, all raised by 0.34 eV, which is our DFT code's difference from it on single points at a charge of −1, each with its own elements. That is because VASP's PAW files here are lighter. The codes' difference can change with the guest's valence and bonds, so at another charge most of that shift may not apply."}, "values": {"host_band_gap_in_HSE06_eV": 5.71, "stable_charges": [1, 0, -1], "transition_levels": [{"charges": "+1/0", "rests_on": "the carrier's orbital in the distorted cell without it, which avoids self-interaction", "above_valence_band_eV": 0.67, "below_conduction_band_eV": 5.03}, {"charges": "0/-1", "rests_on": "the carrier's orbital in the distorted cell without it, which avoids self-interaction", "above_valence_band_eV": 0.77, "below_conduction_band_eV": 4.94, "kind": "hole localised at the defect"}], "formation_energy_with_fermi_level_at_valence_band_top_eV": {"+1": 1.33, "0": 2.0, "-1": 2.77}, "formation_energy_with_fermi_level_in_mid_gap_eV": -0.09, "growth_for_these_energies": {"favours_the_defect": "most", "chemical_potentials_from_elements_at_0_K_eV": {"Gd": -8.05, "Zr": -9.04}, "in_equilibrium_with": ["the phases into which the crystal would decompose, in its place", "O₂ gas at 1000 K and 1 bar", "solid ZrO₂ from the Materials Project", "solid HfO₂ from the Materials Project", "solid Gd₂Hf₄O₁₁ (structure from our own calculations)"]}, "unpaired_electrons_outside_4f_shells": {"+1": 0, "0": 1, "-1": 0}, "capture_of_a_carrier": {"charge_before": 0, "captures": "electron", "zero_phonon_line_eV": 4.94, "relaxation_energy_eV": 1.05, "mean_phonon_energy_meV": 51, "huang_rhys_factor": 20.6, "classical_barrier_to_nonradiative_capture_eV": 3.6, "emission_peak_if_radiative_eV": 3.89, "emission_width_at_300_K_eV": 0.63}, "further_charges_may_be_stable": true}, "bader_charges": {"method": "Bader's partition of r²SCAN's density in our DFT code, on VASP's structures and spins, in units of e. They are usually much smaller than formal charges.", "by_the_cell's_charge": {"+1": {"guest": 2.21, "atom_that_it_replaces": 2.69, "nearest_neighbours": [{"element": "O", "count": 7, "mean_charge": -1.27, "in_the_perfect_crystal": -1.36}]}, "−1": {"guest": 2.2, "atom_that_it_replaces": 2.69, "nearest_neighbours": [{"element": "O", "count": 7, "mean_charge": -1.36, "in_the_perfect_crystal": -1.36}]}}}, "second_code": {"method": "Our DFT code repeated the stable states in r²SCAN as single points on VASP's structures and spins, with its own PAW files and its own energies of the elements. It then searched each for a lower electronic state, with the spin free and the atoms held. The structures, the band edges, any change in a larger supercell and any hydrogen-like estimate are taken from the first calculation, so those aren't checked. For a localised carrier only the closed shell at its structure was repeated, since its energy is taken from that.", "levels_above_valence_band": {"(+1/0)": {"VASP_eV": 0.67, "dft_eV": 0.7, "difference_as_percent_of_the_gap": 0.4}, "(0/−1)": {"VASP_eV": 0.77, "dft_eV": 0.76, "difference_as_percent_of_the_gap": -0.1}}, "formation_energy_from_the_elements_in_mid_gap": {"VASP_eV": 0.57, "dft_eV": 0.91, "difference_as_percent": 59.8}, "search_by_charge": {"+1": "It found no state more than 0.05 eV lower.", "−1": "It found no state more than 0.05 eV lower."}}}, "HSE06": {"method": {"name": "HSE06 supercell at one k-point, with the atoms relaxed from where r²SCAN left them after a search in PBEsol, and corrected for its size, with r²SCAN's changes of energy in a larger supercell of 192 atoms, with the 4f electrons of Gd held in the core, as many as Gd³⁺ has", "program": "Our DFT code, after the semilocal runs in VASP 6.6.1, with our own scripts for the search, the relaxations and the size correction", "known_error": "As it's run here, 22 levels of single acceptors were 0.12 eV from measured ones on average, or 29% of their mean depth. It gave no value for 2 more, which may be the harder ones. The tests of the method as it's run here weren't blind: the calculation, and our rules for which values count, were refined after results on those cases had been seen, though nothing was fitted to them. Any level at which the 4f shell of Gd gains or loses an electron is missing, and so is any charge that needs one. It usually binds a localised hole less deeply than the study in r²SCAN does."}, "values": {"host_band_gap_eV": 5.74, "stable_charges": [1, -1], "transition_levels": [{"charges": "+1/-1", "above_valence_band_eV": 0.86, "below_conduction_band_eV": 4.88}], "further_charges_may_be_stable": true}}, "DD-RSH-CAM": {"method": {"name": "DD-RSH-CAM supercell at one k-point, with the atoms relaxed from where r²SCAN left them after a search in PBEsol, and corrected for its size, with r²SCAN's changes of energy in a larger supercell of 192 atoms, with the 4f electrons of Gd held in the core, as many as Gd³⁺ has", "program": "Our DFT code, after the semilocal runs in VASP 6.6.1, with our own scripts for the search, the relaxations and the size correction", "known_error": "As it's run here, 20 levels of single acceptors were 0.53 eV from measured ones on average, or 122% of their mean depth, and mostly too deep. We count that as a miss. It gave no value for 4 more, which may be the harder ones. The tests of the method as it's run here weren't blind: the calculation, and our rules for which values count, were refined after results on those cases had been seen, though nothing was fitted to them. Any level at which the 4f shell of Gd gains or loses an electron is missing, and so is any charge that needs one. Localised holes have come out over 1 eV too deep, which for Li in MgO is over 150% of the measured depth."}, "values": {"host_band_gap_eV": 6.72, "stable_charges": [1, -1], "transition_levels": [{"charges": "+1/-1", "above_valence_band_eV": 1.56, "below_conduction_band_eV": 5.16}], "further_charges_may_be_stable": true}}}, "formation_energy_from_the_elements_in_mid_gap": {"about": "The guest comes from its element at 0 K, and any atom that it replaces returns to its own, so no compound limits their chemical potentials. The Fermi level is in the middle of HSE06's gap, and each method has its own lowest charge there. The elements have r²SCAN's structures and magnetic orders in each method, but for weak moments and moves worth under 0.05 eV, and any change that r²SCAN found in a larger supercell is added in each. Unless it's noted otherwise, the r²SCAN and rev-vdW-DF2 values are VASP's, shifted by our DFT code's difference from it on single points in r²SCAN. The HSE06 value comes from the same code and supercells as its levels, with no dispersion forces. The rev-vdW-DF2 value comes from single points in VASP on r²SCAN's structures and spins, at each charge within 0.5 eV of the lowest in r²SCAN. HSE06's and rev-vdW-DF2's formation energies haven't been checked against measurements. HSE06's value rests on elemental Zr, and a hybrid is poorly suited to a metal with partly filled d bands. The shift of VASP's values is 0.34 eV upwards. The 4f electrons of Gd are held in the core, in the metal too, which may move all these values alike by some tenths of an eV.", "r²SCAN": {"program": "VASP, shifted towards our DFT code", "charge": -1, "energy_eV": 0.91}, "HSE06": {"program": "our DFT code", "charge": -1, "energy_eV": 0.99, "by_charge_with_fermi_level_at_valence_band_top_eV": {"+1": 2.14, "−1": 3.85}}, "rev-vdW-DF2": {"program": "VASP, shifted towards our DFT code", "charge": -1, "energy_eV": 0.85}, "agreement": {"on_the_sign": "they agree", "spread_eV": 0.14, "spread_as_percent_of_the_mean_size": 15}}, "explaining_quantities": {"about": "These are for the first supercell, and the charges that came out stable, except those whose energy is only an estimate. Each functional relaxes from the last one's structure, and stops once it's predicted to gain under 8 meV more (16 in r²SCAN, after its first step), so distances may be a few hundredths of an Å off its own minimum, or still the last one's. One k-point can split bonds that should be equal, by as much as 6% for a soft centre in a narrow gap, and so a splitting of that size doesn't show a real distortion. A guest's move off its site may be false too. Orbitals are Kohn–Sham ones at the supercell's one k-point, which misses the band edges, and count from that functional's own valence-band top with no correction for the cell's charge, so they aren't transition levels. The nearest atoms needn't all be bonded.", "host_band_edges_on_r²SCAN's_structure_with_the_mean_potentials_aligned": {"r²SCAN": {"valence_band_top_eV": 0.0, "conduction_band_bottom_eV": 4.57}, "HSE06": {"valence_band_top_eV": -0.73, "conduction_band_bottom_eV": 4.98}}, "host_static_permittivity_in_r²SCAN_principal_values": [20.5, 24.6, 25.8], "r²SCAN": {"moments_and_shares": "within VASP's atomic spheres", "nearest_atoms_of_the_replaced_atom_Å": {"O": [2.04, 2.14, 2.14, 2.15, 2.17, 2.27, 2.27]}, "by_charge": {"+1": {"no_atom_moved_in_this_functional": true, "nearest_atoms_Å": {"O": [2.26, 2.28, 2.28, 2.29, 2.29, 2.39]}, "guest_off_its_site_Å": 0.07, "largest_move_of_a_host_atom_Å": 0.81, "the_cell's_moment_μB": 0, "highest_filled_orbital": {"eV": -0.09, "percent_on_the_guest": 0}, "lowest_empty_orbital": {"eV": 3.23, "percent_on_the_guest": 4}}, "0": {"nearest_atoms_Å": {"O": [2.17, 2.24, 2.29, 2.3, 2.31, 2.36, 2.43]}, "guest_off_its_site_Å": 0.05, "largest_move_of_a_host_atom_Å": 0.17, "percent_of_the_trapped_carrier_on_the_guest": 1}, "-1": {"no_atom_moved_in_this_functional": true, "nearest_atoms_Å": {"O": [2.17, 2.24, 2.3, 2.3, 2.31, 2.36, 2.37]}, "guest_off_its_site_Å": 0.05, "largest_move_of_a_host_atom_Å": 0.17, "the_cell's_moment_μB": 0, "highest_filled_orbital": {"eV": -0.06, "percent_on_the_guest": 0}, "lowest_empty_orbital": {"eV": 4.62, "percent_on_the_guest": 0}}}}, "HSE06": {"moments_and_shares": "Hirshfeld's and Voronoi's, in our DFT code", "nearest_atoms_of_the_replaced_atom_Å": {"O": [2.04, 2.13, 2.14, 2.15, 2.16, 2.25, 2.26]}, "by_charge": {"+1": {"nearest_atoms_Å": {"O": [2.27, 2.29, 2.29, 2.29, 2.3, 2.4]}, "guest_off_its_site_Å": 0.05, "largest_move_of_a_host_atom_Å": 0.86, "the_cell's_moment_μB": 0, "highest_filled_orbital": {"eV": -0.1, "percent_on_the_guest": 0}, "lowest_empty_orbital": {"eV": 5.23, "percent_on_the_guest": 2}}, "-1": {"nearest_atoms_Å": {"O": [2.19, 2.26, 2.32, 2.32, 2.32, 2.37, 2.38]}, "guest_off_its_site_Å": 0.06, "largest_move_of_a_host_atom_Å": 0.19, "the_cell's_moment_μB": 0, "highest_filled_orbital": {"eV": -0.08, "percent_on_the_guest": 0}, "lowest_empty_orbital": {"eV": 5.8, "percent_on_the_guest": 0}}}}, "DD-RSH-CAM": {"moments_and_shares": "Hirshfeld's and Voronoi's, in our DFT code", "nearest_atoms_of_the_replaced_atom_Å": {"O": [2.03, 2.12, 2.12, 2.13, 2.16, 2.25, 2.29]}, "by_charge": {"+1": {"nearest_atoms_Å": {"O": [2.27, 2.29, 2.29, 2.3, 2.3, 2.42]}, "guest_off_its_site_Å": 0.05, "largest_move_of_a_host_atom_Å": 0.89, "the_cell's_moment_μB": 0, "highest_filled_orbital": {"eV": -0.09, "percent_on_the_guest": 0}, "lowest_empty_orbital": {"eV": 6.33, "percent_on_the_guest": 2}}, "-1": {"nearest_atoms_Å": {"O": [2.18, 2.25, 2.3, 2.32, 2.32, 2.38, 2.39]}, "guest_off_its_site_Å": 0.07, "largest_move_of_a_host_atom_Å": 0.2, "the_cell's_moment_μB": 0, "highest_filled_orbital": {"eV": -0.07, "percent_on_the_guest": 0}, "lowest_empty_orbital": {"eV": 6.79, "percent_on_the_guest": 0}}}}}, "structure": {"host": {"relaxed_in": "r²SCAN", "relaxed_by": "our DFT code", "cell": {"a": 5.051, "b": 5.078, "c": 5.266, "beta": 90.03}, "sites": [["Hf", "2a", 0.2324, 0, 0.032], ["Zr", "2a", 0.234, 0.501, 0.4687], ["O", "2a", 0.0368, 0.2497, 0.7328], ["O", "2a", 0.0386, 0.7501, 0.7708], ["O", "2a", 0.428, 0.1385, 0.3663], ["O", "2a", 0.4337, 0.6431, 0.1328]], "starting_structure": "an ordered model of a disordered alloy, made by putting other elements into a structure from the Materials Project or the Crystallography Open Database and relaxing it with the learned potential PET-OMat"}, "defect_in_r²SCAN": {"supercell_vectors_Å": [[-0.005, 0.0, 10.532], [10.099, 0.0, 5.265], [-0.002, 10.155, 5.266]], "the_16_nearest_atoms_from_the_guest_by_charge_Å": {"+1": [["O", -0.98, -1.31, 1.51], ["O", -1.42, 1.34, -1.14], ["O", 1.66, 0.9, 1.27], ["O", 1.15, 0.84, -1.78], ["O", -1.37, -1.31, -1.28], ["O", 1.08, -1.94, -0.59], ["O", -1.04, 1.38, 1.66], ["O", 1.27, 0.95, 2.73], ["O", 1.77, -1.75, 2.07], ["Hf", 0.05, -2.56, -2.28], ["Hf", 0.05, 2.57, -2.29], ["Zr", -2.29, -2.54, 0.36], ["O", -3.27, 0.7, 0.87], ["Zr", -2.31, 2.57, 0.33], ["O", 1.05, 3.28, -0.55], ["Hf", -2.32, 0.01, -2.6]], "0": [["O", 1.84, 0.77, 0.86], ["O", -1.12, -1.33, 1.42], ["O", 0.94, -2.0, -0.62], ["O", 1.04, 0.82, -1.89], ["O", -1.46, 1.34, -1.19], ["O", -1.09, 1.32, 1.62], ["O", -1.51, -1.32, -1.38], ["O", 1.62, -1.74, 2.02], ["O", 0.96, 3.27, -0.59], ["Hf", -0.05, -2.55, -2.34], ["Hf", -0.03, 2.56, -2.34], ["Zr", -2.38, 2.55, 0.29], ["Zr", -2.42, -2.55, 0.3], ["Hf", -2.4, 0.0, 2.6], ["Hf", -2.34, 0.1, -2.66], ["O", -3.37, 0.7, 0.83]], "-1": [["O", 1.84, 0.78, 0.87], ["O", -1.1, -1.32, 1.44], ["O", 0.97, -1.99, -0.62], ["O", -1.46, 1.33, -1.18], ["O", 1.05, 0.82, -1.88], ["O", -1.08, 1.33, 1.62], ["O", -1.45, -1.31, -1.34], ["O", 1.61, -1.75, 2.03], ["O", 0.95, 3.26, -0.58], ["Hf", -0.04, -2.55, -2.34], ["Hf", -0.03, 2.55, -2.34], ["Zr", -2.38, 2.55, 0.29], ["Zr", -2.4, -2.53, 0.29], ["Hf", -2.39, 0.0, 2.6], ["O", -3.37, 0.7, 0.83], ["Hf", -2.36, 0.02, -2.67]]}}}, "notes": {"on all the methods": ["Charges from +1 to −1 were calculated, in a supercell of 96 atoms whose images lie 10.5 Å apart. There, at one mean-value k-point, away from Γ, VASP relaxed 61 defect structures with PBEsol, and then, with r²SCAN, the best at each charge that the defect held. A relaxation stops, often at its first step in the second functional, once it is predicted to gain under 4 meV more in the first or 8 meV in the second (16 after its first step), and that gain is counted. One that runs out of steps may have up to 50 meV left. The size correction (after Kumagai and Oba) uses a static permittivity of 20 to 26 by axis. Of the structures in PBEsol, 16 began from random distortions, at charges of +1 and −1, and ten of these came to no usable end. Where PBEsol left other forms near the best there, the lowest few were relaxed in r²SCAN too. Next, one in PBEsol began from the best structure of a nearby charge. Last, at +1, 16 in PBEsol began with two of the host's O atoms joined, which led to a lower state at a charge of +1. That stage, with its finds carried to nearby charges, lowered the first supercell's own state by 0.27 eV at +1.", "The 4f electrons of Gd are held in the core, so any band edge, level or trapping that they would bring is left out.", "The search didn't go past a charge of +1, at which two O are bonded to each other. Such a state can often take a further hole, so a higher charge may be stable.", "This Gd has no valence electron left to give once the defect's charge is −1, so at +1 the further holes are on the host's atoms.", "Only the nearest neighbours are listed, so longer bonds may be left out.", "Every value leaves out spin–orbit coupling, which in r²SCAN narrows the host's gap by 0.03 eV (1%).", "The host was relaxed with its symmetry kept. On a coarser k-mesh that both codes took, VASP's gap with the supercell's PAW files differs from our DFT code's in HSE06 by −0.027 eV (−0.5%), and in DD-RSH-CAM by −0.045 eV (−0.7%). The conduction-band bottom is set by our DFT code's gap, so depths below it from VASP's cells would change by as much against VASP's own.", "DD-RSH-CAM's share of exact exchange comes from the electronic permittivity in r²SCAN, and wasn't made self-consistent. Fitted to the screening in the random-phase approximation on r²SCAN's bands, its inverse range is 1.51 Å⁻¹.", "The search can still miss a lower structure. In 91 settled defects of a random sample, twelve further random starting structures at each charge that they held lowered the least energy at some Fermi level by over 0.1 eV in 11, in r²SCAN's first supercell. The median of those falls was 0.4 eV (17% of the gap), and the largest 1.9 eV. Counting unstable charges too, 27 of 424 states fell by over 0.1 eV. This record's values include no such further random structures.", "At a charge of +1, the search's last stage replaced its earlier state, for a gain of under 0.5 eV. That earlier state could still be the lower in a larger supercell or a hybrid.", "To scale any error here, 0.1 eV is 1.8% of this crystal's gap in HSE06. The tests and other runs of ours that the methods' notes cite mostly used earlier builds of the programs."], "on r²SCAN": ["Aligned by the mean electrostatic potential, HSE06's valence-band top lies 0.73 eV below r²SCAN's, and its conduction-band bottom 0.41 eV above r²SCAN's, whose gap is 4.57 eV with the supercell's settings. Unless it is said below, a deep level stays put while those edges move, so its depth changes by that edge's shift.", "With r²SCAN, VASP also relaxed the states that are stable or nearly so in a larger supercell, of 192 atoms whose images lie 14.3 Å apart, and corrected them likewise. That changed their energies by 0.00 eV at +1, 0.00 eV at 0 with the hole trapped, 0.00 eV at 0 with the hole trapped in another way and −0.02 eV at −1. The results include those changes, while the structures and the relaxation that follows a capture are the first cell's. Any other charge takes the change of the nearest one that was repeated without a trapped carrier. Counting from the valence-band top, the first cell alone gave (+1/0) at 0.68 eV; (0/−1) at 0.78 eV.", "At the level (0/−1) the hole is localised on a single O (one with 2 Hf and 1 Zr neighbours). Its energy is taken from the orbital that it empties, in the distorted cell with that orbital filled, since r²SCAN would spread it out, and moves with the valence-band top from r²SCAN to HSE06.", "At a charge of −1, it has 7 O at 2.17 to 2.37 Å, where Zr had 7 O at 2.04 to 2.26 Å. At a charge of 0 the defect has the localised hole. 69% of its orbital is on one O, with 7% on another O nearby. The first O's 2 bonds to Hf, of 2.02 to 2.17 Å, lengthen by between 0.08 and 0.11 Å, and its bond to Zr, of 2.15 Å, lengthens by 0.15 Å.", "These energies put the crystal 19 meV per atom above its competing phases of other formulas, which is within the functional's error, so it is taken as level with them, which narrows the chemical potentials' range or fixes them.", "At a charge of 0 the defect can capture an electron from the conduction-band bottom, which frees 4.94 eV. The atoms then move, by 2.8 amu^½ Å in mass-weighted distance, and give 1.05 eV to phonons, so the emission peaks at 3.89 eV. Of that relaxation, 0.29 eV is the correction for the cell's size, mostly for the ions' polarisation beyond it. The motion and its forces are only those within the cell. By the forces that set off that motion, the phonons' mean energy is 51 meV, and so the Huang–Rhys factor is 21. That makes the band 0.54 eV wide at half its height in the cold, and 0.63 eV at 300 K. The two states' parabolas cross 3.6 eV up, which is the classical barrier to capture without light. Any error in HSE06's gap passes into these energies. Stiff modes rule the phonons' mean energy, so the Huang–Rhys factor is a lower bound. This isn't the light of a transition within Gd's own d or f shells, which wasn't calculated. The electron is taken from its band's edge, though by this method it first traps itself in this crystal, by 0.38 eV, which would lower the zero-phonon line by as much. In our tests of an earlier version of this method in GaN, emission peaks were 0.15 to 0.9 eV too low, or 4 to 26% of its gap.", "By this method a hole also traps itself in the perfect crystal, by 0.58 eV, so no more than the rest of its depth binds it to the defect.", "O₂ is taken as no richer than at 1000 K and 1 bar, and all else is at 0 K. With the Fermi level less than 2.94 eV below the conduction-band bottom its energy is below zero, so it would form until it had pushed the Fermi level back.", "By this method, the last hole at a charge of +1 is bound hardly more deeply, if at all, than one that traps itself in the perfect crystal, which gains 0.58 eV with its self-interaction avoided. So it may belong or pass to the host, and that charge may not be stable. The charge 0 is stable by only 0.04 eV, which is within this method's error, so it may not be stable at all. HSE06 often makes so wide a gap too narrow, by a few tenths of an eV or, in the widest, by over 2 eV, so levels may lie further from one edge or both than is given, and one just inside the true gap may be missed. The edges' error also passes into the formation energies of charged states, and of those with a shallow or localised carrier.", "The chemical potentials rest on energies at 0 K in r²SCAN, by our DFT code, of the elements, the host and any competing phases, each relaxed within its symmetry and searched for lower magnetic states in small cells. Those phases were picked from lists of known and predicted crystals by earlier calculations and learned potentials' estimates, so one may have been missed. Unmeasured cells that seem to be only the host with a little of the guest weren't counted.", "The potentials depend on a compound of which our lists have no measured structure. If it isn't really so stable, the defect would usually cost less.", "In our DFT code's runs too the 4f electrons of Gd were held in the core, which can put a potential that is counted from the metal some tenths of an eV off.", "Between the charges +1 and −1 this Gd's Bader charge changes by only 0.01 e, so the carriers that make that difference probably lie mostly on the host's atoms."], "on HSE06": ["Our DFT code then relaxed the perfect cell and three of the defect's structures in HSE06, on the same lattice. The perfect cell's atoms moved by up to 0.02 Å, which gained 0.13 eV, and the defect's structures were given the same moves beforehand. The valence-band top and the gap of 5.74 eV are HSE06's by our DFT code for the crystal's own cell, whose atoms were relaxed likewise, but on a k-mesh and with its symmetry kept. That widened the gap by 0.03 eV.", "At each structure's end our DFT code searched for a lower electronic state, with the net spin free. The atoms were held in that search, so it can miss a state that is lower only once they have moved. For the states that count it found none more than 0.03 eV lower.", "With r²SCAN, VASP also relaxed the states that are stable or nearly so in a larger supercell, of 192 atoms whose images lie 14.3 Å apart, and corrected them likewise. That changed their energies by 0.00 eV at +1, 0.00 eV at 0 and −0.02 eV at −1. HSE06 wasn't run in that cell, and its energies at those charges are given the same changes. Any other charge takes the change of the nearest one that was repeated without a trapped carrier. Where its own hole is spread and not trapped, that state takes the change of the one without it.", "As the Fermi level rises through the gap, the defect's charge goes from +1 to −1. (+1/−1) lies 0.86 eV above the valence-band top and 4.88 eV below the conduction-band bottom. It takes more than one electron at once (negative U), and there the charge 0 lies 0.32 eV higher.", "Counting from the valence-band top, the study from r²SCAN's energies, in HSE06's gap of 5.71 eV on r²SCAN's structure, has (+1/0) at 0.67 eV; (0/−1) at 0.76 eV. That study's energy at a charge of 0 isn't plain r²SCAN's, whose self-interaction tends to spread a carrier. The trapped hole's energy is taken from its orbital, as calculated in the same structure without that carrier.", "At a charge of −1, it has 7 O at 2.19 to 2.38 Å, where Zr had 7 O at 2.03 to 2.26 Å.", "The defect's own relaxation in HSE06 gained 0.08 eV at +1, 0.02 eV at 0 and 0.02 eV at −1. With self-interaction taken out, the study in r²SCAN traps a hole 0.76 eV from the valence-band top, at a charge of 0. Methods can differ by half an eV or more on such a carrier, even on one structure.", "The following capture's numbers are only for information, and aren't settled, since one of its two states isn't counted as stable. At a charge of 0 the defect can capture an electron from the conduction-band bottom, which frees 5.20 eV. The atoms then move, by 3.1 amu^½ Å in mass-weighted distance, and give 1.17 eV to phonons, so the emission peaks at 4.03 eV. Of that relaxation, 0.23 eV is the correction for the cell's size, mostly for the ions' polarisation beyond it. The motion and its forces are only those within the cell. By the forces that set off that motion, the phonons' mean energy is 51 meV, and so the Huang–Rhys factor is 23. That makes the band 0.58 eV wide at half its height in the cold, and 0.66 eV at 300 K. The two states' parabolas cross 3.5 eV up, which is the classical barrier to capture without light. Any error in HSE06's gap passes into these energies. This capture is at the level (0/−1), 0.54 eV above the valence-band top and 5.20 eV below the conduction-band bottom. That isn't among the levels above, since the state at a charge of 0 misses being stable by 0.32 eV where it comes nearest. In that state, with one unpaired electron and 74% of the atoms' spin on one O, it has 7 O at 2.18 to 2.44 Å, where Zr had 7 O at 2.03 to 2.26 Å.", "HSE06 often makes so wide a gap too narrow, by a few tenths of an eV or, in the widest, by over 2 eV, so levels may lie further from one edge or both than is given, and one just inside the true gap may be missed."], "on DD-RSH-CAM": ["Our DFT code then relaxed the perfect cell and three of the defect's structures in DD-RSH-CAM, on the same lattice. The perfect cell's atoms moved by up to 0.06 Å, which gained 0.25 eV, and the defect's structures were given the same moves beforehand. The valence-band top and the gap of 6.72 eV are DD-RSH-CAM's by our DFT code for the crystal's own cell, whose atoms were relaxed likewise, but on a k-mesh and with its symmetry kept. That widened the gap by 0.06 eV. DD-RSH-CAM's share of exact exchange falls from 100% at short range to 20% at long range, which is the inverse of the crystal's electronic permittivity, and is half way between at 0.3 Å. Where a band edge is made of d levels whose shell isn't full, DD-RSH-CAM's gap can be far too wide: by 1 to 3 eV in the monoxides from MnO to NiO (Liu et al., 2020, J. Phys.: Condens. Matter 32, 015502). In our tests it is 0.7 eV too wide in TiO₂, whose shell is empty, and in LiCoO₂, whose cobalt has no moment, it is 6.5 eV where HSE06 gives 4.2.", "At each structure's end our DFT code searched for a lower electronic state, with the net spin free. The atoms were held in that search, so it can miss a state that is lower only once they have moved. For the states that count it found none more than 0.03 eV lower.", "With r²SCAN, VASP also relaxed the states that are stable or nearly so in a larger supercell, of 192 atoms whose images lie 14.3 Å apart, and corrected them likewise. That changed their energies by 0.00 eV at +1, 0.00 eV at 0 and −0.02 eV at −1. DD-RSH-CAM wasn't run in that cell, and its energies at those charges are given the same changes. Any other charge takes the change of the nearest one that was repeated without a trapped carrier. Where its own hole is spread and not trapped, that state takes the change of the one without it.", "As the Fermi level rises through the gap, the defect's charge goes from +1 to −1. (+1/−1) lies 1.56 eV above the valence-band top and 5.16 eV below the conduction-band bottom. It takes more than one electron at once (negative U), and there the charge 0 lies 0.20 eV higher.", "Counting from the valence-band top, the study from r²SCAN's energies, in HSE06's gap of 5.7 eV, has (+1/0) at 0.67 eV; (0/−1) at 0.76 eV. That puts (+1/0) 5.03 eV and (0/−1) 4.94 eV below HSE06's conduction-band bottom. That study's energy at a charge of 0 isn't plain r²SCAN's, whose self-interaction tends to spread a carrier. The trapped hole's energy is taken from its orbital, as calculated in the same structure without that carrier.", "At a charge of −1, it has 7 O at 2.18 to 2.39 Å, where Zr had 7 O at 2.03 to 2.29 Å.", "The defect's own relaxation in DD-RSH-CAM gained 0.12 eV at +1, 0.07 eV at 0 and 0.04 eV at −1. With self-interaction taken out, the study in r²SCAN traps a hole 0.76 eV from the valence-band top, at a charge of 0. Methods can differ by half an eV or more on such a carrier, even on one structure.", "The following capture's numbers are only for information, and aren't settled, since one of its two states isn't counted as stable. At a charge of 0 the defect can capture an electron from the conduction-band bottom, which frees 5.36 eV. The atoms then move, by 3.3 amu^½ Å in mass-weighted distance, and give 1.23 eV to phonons, so the emission peaks at 4.13 eV. Of that relaxation, 0.22 eV is the correction for the cell's size, mostly for the ions' polarisation beyond it. The motion and its forces are only those within the cell. By the forces that set off that motion, the phonons' mean energy is 51 meV, and so the Huang–Rhys factor is 24. That makes the band 0.59 eV wide at half its height in the cold, and 0.68 eV at 300 K. The two states' parabolas cross 3.5 eV up, which is the classical barrier to capture without light. Any error in DD-RSH-CAM's gap passes into these energies. This capture is at the level (0/−1), 1.36 eV above the valence-band top and 5.36 eV below the conduction-band bottom. That isn't among the levels above, since the state at a charge of 0 misses being stable by 0.20 eV where it comes nearest. In that state, with one unpaired electron and 81% of the atoms' spin on one O, it has 7 O at 2.18 to 2.44 Å, where Zr had 7 O at 2.03 to 2.29 Å."]}, "run_times": ["HSE06 single point, with a search for lower states, in our DFT code, 2 runs (96 atoms): 411 to 774 s each on 8 vCPUs (AMD EPYC, Intel Xeon).", "HSE06 relaxation, with a search for lower states, in our DFT code, 4 runs (96 atoms): 505 to 3,107 s each on 8 vCPUs (AMD EPYC, Intel Xeon).", "HSE06 band edges of the host in our DFT code (12 atoms): 17 s on 16 vCPUs (AMD EPYC).", "HSE06 relaxation of the host's own cell in our DFT code (12 atoms): 60 s on 8 vCPUs (Intel Xeon).", "HSE06 band edges of the host in our DFT code (12 atoms): 54 s on 8 vCPUs (Intel Xeon).", "DD-RSH-CAM single point, with a search for lower states, in our DFT code, 2 runs (96 atoms): 827 to 1,252 s each on 8 vCPUs (AMD EPYC, Intel Xeon).", "DD-RSH-CAM relaxation, with a search for lower states, in our DFT code, 4 runs (96 atoms): 1,147 to 4,197 s each on 8 vCPUs (AMD EPYC, Intel Xeon).", "DD-RSH-CAM band edges of the host in our DFT code (12 atoms): 31 s on 16 vCPUs (AMD EPYC).", "DD-RSH-CAM relaxation of the host's own cell in our DFT code (12 atoms): 119 s on 8 vCPUs (AMD EPYC).", "DD-RSH-CAM band edges of the host in our DFT code (12 atoms): 67 s on 8 vCPUs (AMD EPYC).", "HSE06 single point of a reference in our DFT code, 2 runs (2 atoms): 27 to 41 s each on 8 vCPUs (AMD EPYC).", "r²SCAN single point, with a search for lower states, in our DFT code, 4 runs (96 atoms): 56 to 223 s each on 8 vCPUs (AMD EPYC, Intel Xeon).", "r²SCAN single point of a reference in our DFT code, 2 runs (2 atoms): 6 to 8 s each on 8 vCPUs (AMD EPYC)."]}